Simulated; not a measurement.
{"film": "amorphous InGaZnO₄ (cooled at 3 K/ps)", "defect": "one added H", "method": "Plane-wave PAW DFT in VASP 6.6.1, with the potentials In_d, Ga_d_GW, Zn, O and H, at 450 eV, in a periodic amorphous cell of about 72 metal atoms, made self-consistent at the one k-point (¼, ¼, ¼). Each run begins with a rough one in PBEsol, which in a charged cell gives a BRMIX warning, as it starts from neutral atoms. Every run is a single point at a structure that r²SCAN relaxed in our DFT code, in a cell that a learned potential had quenched. A defect's structure is a minimum from a search about one site. It needn't be the lowest there, nor its charge the stable one. The cell has one defect for about 100 O, and a uniform background cancels any charge. Its O are matched to the perfect film's by the least movement, which also names any vacant site, and a distance from the defect is from the nearest of that site and its H. r²SCAN and LAK are meta-GGAs, and HSE06 is a screened hybrid. A quadrupole coupling, as NMR sees it, is C_Q = eQV_zz/h, where V_zz is the largest principal value in size of the electric field gradient at the nucleus, with the atoms at rest and no spin. η is that tensor's asymmetry, from 0 to 1, and near 1 the sign of C_Q means little. Q is 2.85783 for ²H, −25.58 for ¹⁷O, 772 for ¹¹⁵In, 107 for ⁷¹Ga and 122 for ⁶⁷Zn, in mb (Pyykkö, Mol. Phys. 116, 1328, 2018), the last good to 8%. The cores are frozen, so their polarisation is left out. The atoms described are any H, any hydroxyl's O, the nearest metal to any H on metal and, where electrons are trapped, the nearby metal or pair of metals whose spheres gain most s electrons in r²SCAN. Beside an H, those must also match the metals that hold the electrons in our DFT code. If that leaves no O or no metal, the most changed one is added, which is that within 4 Å whose 1s level the defect moves most, up or down. In, Ga and Zn count as bonded to O within 2.65, 2.35 and 2.5 Å, and to H within 2.45, 2.2 and 2.25, and H to O within 1.3.", "film's_making": "The film is modelled by 8 cubic, periodic and stoichiometric cells of 168 atoms, with no surface and no hydrogen of their own. A learned potential cooled each from a melt, at 3 K/ps from 1,900 to 700 K, at no pressure. r²SCAN relaxed the cells to zero pressure, though a cube keeps a shear stress of about 1 GPa, and aged them: it put a vacancy (neutral, and +2) or a proton at each O, or a hydride beside each metal atom, relaxed, undid that and relaxed again, and kept any form that was over 0.04 eV lower with no O–O or metal–metal bond. A wider search can still find lower ones. A sputtered or ALD film isn't made so, and its structure may differ.", "known_errors": "Against PySCF's r²SCAN with all electrons in 11 small molecules, the gradients at In, Ga and Zn were on average 10 to 12% too small with the usual potentials, and 2 to 4% with semicore ones, which free the next s and p shells. With either they were about 4% too small at O, and 3% too large at H. In four cells of amorphous InGaZnO₄, semicore potentials raised In's by 10%, Ga's by 9% and Zn's by 4%. No value here is corrected for that. In five defects' cells with the usual potentials, a cutoff of 600 eV or four k-points moved an element's in r²SCAN by under 1% on average. No larger cell was tried, and no second code has repeated a film.", "lab_check": "Against seven measured couplings of Zn, Ga and O in crystalline oxides and hydroxides, r²SCAN's median miss was 20%, which misses our bar of 15%, LAK's 20% and HSE06's 18%. r²SCAN's were 20 to 26% too small at three Ga, 43% at the one Zn, and up to 17% too large at three O. With semicore potentials, which we tried afterwards, its median miss was 18%. We found none at In or H, or in a film.", "series": "Quadrupole couplings: added H atoms in amorphous InGaZnO₄ (cooled at 3 K/ps)", "cell": {"name": "cell 2, site 106", "atoms_with_no_defect": "In24 Ga24 Zn24 O96", "side_Å": 12.95, "film's_density_g/cm³": 5.88}, "charge": "−1", "hydrogen_is": "H on metal", "atoms_within_4_Å_of_the_defect_or_described_below,_by_their_numbers_in_this_cell,_xyz_in_Å": "H 168: 0.00 0.00 0.00; Zn 66: -0.34 1.48 -0.49; Ga 41: 1.30 -1.47 -0.13; Zn 48: -1.47 -1.28 1.11; O 103: 0.36 -1.60 1.54; O 108: 0.30 -1.74 -1.74; O 72: -1.43 0.99 -2.03; O 151: 2.67 -0.29 -0.31; O 84: 1.06 2.58 0.24; Zn 65: 0.93 0.06 2.68; O 83: -2.85 -0.22 0.30; Ga 25: -0.45 -0.40 -2.87; O 106: -0.45 1.57 2.54; O 124: -1.75 2.74 0.44; In 13: -2.62 1.20 1.82; In 17: 3.09 1.69 0.58; Zn 56: -3.19 0.04 -1.65; Ga 29: -0.21 3.29 1.62; O 160: 0.81 0.67 -3.58; O 127: 2.75 0.84 2.44; O 159: 2.16 -3.17 0.32; O 125: -2.47 -0.61 2.98; O 92: -2.92 -1.91 -1.89", "about_this_form": ["This form came from a search for H on metal, which usually isn't the lowest at this charge: in r²SCAN a hydroxyl beside a metal–metal bond is often lower."], "nuclei": [{"nucleus": "²H of atom 168", "is": "an H on metal", "neighbours_(and_how_many_O_each_metal_has)": "Zn at 1.60 Å (3 O), Ga at 1.97 Å (4 O), Zn at 2.24 Å (4 O); nearest O at 2.25 and 2.48 Å", "C_Q_MHz": {"r²SCAN": 0.072, "LAK": 0.074, "HSE06": 0.074}, "η": {"r²SCAN": 0.17, "LAK": 0.17, "HSE06": 0.19}}, {"nucleus": "¹⁷O of atom 151", "is": "the most changed O within 4 Å", "neighbours_(and_how_many_O_each_metal_has)": "Ga at 1.81 Å (4 O), Ga at 1.89 Å (6 O), In at 2.22 Å (6 O)", "from_the_defect_Å": 2.7, "in_the_perfect_film": "Ga at 1.80 Å (4 O), Ga at 1.88 Å (4 O), In at 2.25 Å (6 O)", "moved_from_there_Å": 0.08, "in_the_perfect_film_in_r²SCAN": {"C_Q_MHz": 5.38, "η": 0.94}, "C_Q_MHz": {"r²SCAN": 5.61, "LAK": 5.28, "HSE06": 5.83}, "η": {"r²SCAN": 0.87, "LAK": 0.89, "HSE06": 0.86}}, {"nucleus": "⁶⁷Zn of atom 66", "is": "the nearest metal to an H on metal", "neighbours": "O at 1.93, 1.95 and 2.10 Å; H at 1.60 Å; nearest metal Ga at 2.78 Å", "from_the_defect_Å": 1.6, "in_the_perfect_film": "O at 1.89, 1.93, 2.06 and 2.15 Å; nearest metal Ga at 2.80 Å", "moved_from_there_Å": 0.83, "in_the_perfect_film_in_r²SCAN": {"C_Q_MHz": -31.6, "η": 0.84}, "C_Q_MHz": {"r²SCAN": 34.4, "LAK": 35.0, "HSE06": 35.0}, "η": {"r²SCAN": 0.38, "LAK": 0.37, "HSE06": 0.4}}], "other_atoms_within_4_Å": {"columns": "the atom (and its neighbours), its distance from the defect in Å, C_Q in MHz in the perfect film in r²SCAN, the same here in r²SCAN, LAK and HSE06, and η here in r²SCAN", "rows": ["Ga 41 (4 O and 1 H, was 4 O) 1.97 -15.1 -14.8 -14.9 -15.4 0.56", "Zn 48 (4 O and 1 H, was 4 O) 2.24 32.6 32.7 33.3 33.4 0.86", "O 103 (InGaZn2) 2.25 -1.98 -1.47 -1.46 -1.49 0.93", "O 108 (Ga3) 2.48 6.29 6.27 5.89 6.49 0.52", "O 72 (GaZn3) 2.68 3.22 2.00 1.95 2.01 0.70", "O 84 (In2GaZn) 2.80 2.80 -2.28 -2.13 -2.44 0.85", "Zn 65 (5 O) 2.84 15.4 17.1 17.4 17.2 0.44", "O 83 (In2Zn2) 2.88 3.48 3.77 3.53 3.94 0.85", "Ga 25 (4 O) 2.93 -12.2 -13.7 -13.6 -14.0 0.83", "O 106 (InGaZn2) 3.02 1.65 1.64 1.57 1.74 0.84", "O 124 (InGa2Zn) 3.28 -3.90 -3.62 -3.42 -3.76 0.36", "In 13 (5 O) 3.40 -279 -269 -268 -285 0.82", "In 17 (6 O) 3.57 -139 180 177 189 0.43", "Zn 56 (4 O) 3.59 -19.6 -17.7 -18.0 -18.2 0.82", "Ga 29 (5 O) 3.67 29.3 28.1 28.2 29.2 0.11", "O 160 (InGaZn) 3.73 4.48 4.56 4.18 4.77 0.57", "O 127 (InGaZn) 3.77 4.32 4.42 4.08 4.58 0.43", "O 159 (InGaZn2) 3.85 -2.44 -2.48 -2.40 -2.55 0.51", "O 125 (In2GaZn) 3.91 2.80 2.80 2.57 2.99 0.64", "O 92 (In2Zn) 3.97 4.17 4.28 3.92 4.51 0.81"]}, "run_times": ["r²SCAN ground state, with core levels and field gradients, in VASP, 2 runs (168 to 169 atoms): 777 to 781 s each on 16 vCPUs (AMD EPYC, Intel Xeon).", "LAK ground state, with core levels and field gradients, in VASP (169 atoms): 1,082 s on 16 vCPUs (Intel Xeon).", "HSE06 ground state, with core levels and field gradients, in VASP (169 atoms): 2,960 s on 16 vCPUs (AMD EPYC)."]}